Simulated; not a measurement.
{"formula": "TmVO3", "space_group": "Pnma", "property": "surface energy and band edges", "of": {"face": "(0 1 0)", "terminations": ["O, with V at 0.47 Å beneath it as cut", "TmO, with O at 1.41 Å beneath it as cut"]}, "method": {"name": "r²SCAN+U (U = 1 eV on V) on a slab", "program": "our DFT code"}, "notes": ["The cut breaks 20.6 Tm–O (2.23 to 2.67 Å) and 6.9 V–O (2.00 Å) bonds per nm², for the two new faces together.", "The slab's two sides differ, so its energy and stress are their means, and any pair of numbers is in the order of the terminations.", "With a U, the d or f electrons at a face may have several states, and no other was sought.", "The slab is bare and stoichiometric. A learned potential (PET-OMat) chose its cut.", "The remaining notes are on the crystal's structure and ground state.", "Tm is calculated as trivalent, with its 4f electrons held in the core, so their moment and levels are left out. Its PAW file is pslibrary's, regenerated with an added f projector that was set by agreement with VASP.", "Tm's empty 4f level may really lie below the conduction band, and narrow the gap.", "In our tests on oxides, the gap in r²SCAN with a U missed measured ones by 0.5 eV on average, and was about as often too wide as too narrow.", "r²SCAN+U can choose the wrong magnetic order, or give one to a crystal that really has none."], "caution": "Some of these results are doubtful; see the notes after them.", "values": {"mean_surface_energy_J_per_m2": null, "ionisation_energy_eV": null, "electron_affinity_eV": null}, "structure": {"cell": {"a": 5.566, "b": 7.488, "c": 5.223}, "sites": [["Tm", "4c", 0.0742, 0.25, 0.4745], ["V", "4a", 0, 0, 0], ["O", "4c", 0.4556, 0.25, 0.6237], ["O", "8d", 0.1991, 0.5622, 0.6826]], "relaxed_in": "r²SCAN+U (U = 1 eV on V)", "starting_structure": "a calculated one from the Materials Project", "slab": {"atoms": 60, "thickness_A": 22.5, "surface_cell": {"a": 5.22, "b": 5.57, "gamma": 90.0}}}, "ground_state": {"method": "r²SCAN+U", "program": "our DFT code", "energy_above_hull_meV_per_atom": 0, "magnetic_order_without_4f_moments": "antiferromagnetic"}, "notes_on_the_results": {"notes": ["As cut, the slab has an electric field inside, from a polar cut or from charge that passes between its sides, and it wasn't relaxed. Another termination of this face needn't have one. Such a field tilts a slab's levels, and makes its energy depend on its thickness. So its figures are unreliable, and none is given as a value."], "on_the_method": {"known_error": "None applies, since it gives no value."}}, "run_times": {"this_property": ["The learned potential PET-OMat, first guess at the structure, which DFT may not use (20 atoms): 14 s on 4 vCPUs (Intel Xeon).", "The learned potential PET-OMat, screening and relaxations of candidate slabs, 4 runs: from 97 s (at most 96 atoms, 1 face) to 6.5 min (at most 96 atoms, 11 faces) on 16 vCPUs (AMD EPYC), summing to 16 min.", "Our DFT code, r²SCAN+U relaxation in a fixed cell, 7 runs (spin-polarised): from 47 s (20 atoms, 60 k-points, 6 steps) to 11 min (80 atoms, 6 k-points, cell with vacuum, 7 steps) on 16 vCPUs (Intel Xeon), summing to 39 min.", "Our DFT code, r²SCAN+U single point, 2 runs (20 atoms, spin-polarised): 52 s (60 k-points) and 65 s (54 k-points) on 4 vCPUs (Intel Xeon).", "Our DFT code, r²SCAN+U single point, 10 runs (spin-polarised): from 24 s (20 atoms, 4×4×4 k-mesh) to 37 min (60 atoms, 110 k-points, cell with vacuum) on 16 vCPUs, summing to 56 min.", "Our DFT code, r²SCAN+U single point with band energies (120 atoms, 6 k-points, bands at 17 k-points, spin-polarised, cell with vacuum): 9.2 min on 16 vCPUs (Intel Xeon).", "Our DFT code, r²SCAN+U single point with band energies (20 atoms, 32 k-points, bands at 1 k-point, spin-polarised): 48 s on 4 vCPUs (Intel Xeon).", "Our DFT code, HSE06 single point with band energies (20 atoms, 32 k-points, bands at 4 k-points, spin-polarised): 3.9 min on 16 vCPUs (AMD EPYC).", "Our DFT code, HSE06 single point (80 atoms, 4 k-points, spin-polarised, cell with vacuum): 3.8 h on 32 vCPUs (Intel Xeon).", "Together these used 155 vCPU-hours.", "These runs were for 4 cuts of its faces together."]}}